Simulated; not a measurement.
{"formula": "MgZn3Sb3", "space_group": "R-3", "property": "electric field gradients and quadrupole couplings", "method": {"name": "r²SCAN", "program": "dft", "known_error": "In our tests on 74 crystals, 83 quadrupole couplings of various elements lay typically 10% from the measured ones, and within 25% four times in five, though small ones can be far off."}, "notes": ["The gradients are for atoms at rest. Vzz is the tensor's principal value of largest size. A coupling is the size of eQVzz/h, for the isotope's tabulated quadrupole moment Q (Stone, IAEA, INDC(NDS)-0833, 2021).", "Spin–orbit coupling is left out, which can move the gradients at and beside Sb. In our tests it moved some heavy elements' by next to nothing, and Bi's in Bi₂Se₃ by over half."], "caution": "Some of these results are doubtful; see the notes after them.", "structure": {"cell": {"a": 7.349, "c": 21.882}, "sites": [["Mg", "6c", 0, 0, 0.1639], ["Zn", "18f", 0.0015, 0.3283, 0.9638], ["Sb", "18f", 0.001, 0.3396, 0.0879]], "relaxed_in": "r²SCAN", "starting_structure": "a calculated one from the Alexandria database"}, "values": {"sites": {"Mg": {"Vzz_1e21_V_per_m2": 0.07, "asymmetry": 0.0, "isotope": "25Mg", "quadrupole_coupling_size_MHz": 0.328, "highest_NQR_line_MHz": 0.098}, "Zn": {"Vzz_1e21_V_per_m2": 1.49, "asymmetry": 0.63, "isotope": "67Zn", "quadrupole_coupling_size_MHz": 4.39, "highest_NQR_line_MHz": 1.23}, "Sb": {"Vzz_1e21_V_per_m2": 4.73, "asymmetry": 0.81, "Vzz_axis": "towards a neighbouring Zn", "isotope": "121Sb", "quadrupole_coupling_size_MHz": 62.1, "highest_NQR_line_MHz": 17.0}}}, "ground_state": {"method": "r²SCAN", "program": "dft", "energy_above_hull_meV_per_atom": 46, "magnetic_order": "none"}, "notes_on_the_results": {"notes": ["By Löwdin's projections, Sb's p orbital along the axis of Vzz holds 1.40 electrons, and the two across it 1.50 each on average. These counts move charge from anions to cations, so they compare only between sites with like neighbours, and to about 0.03 electron. In our tests an imbalance of under 0.2 electron followed the gradient poorly.", "At Mg and Zn, a coarser mesh of k-points may change the gradient by up to a quarter, or by 0.04 × 10²¹ V/m² where it is small.", "Where the asymmetry is near 1, Vzz's sign and axis say little."]}, "run_times": {"this_property": ["r²SCAN single point with electric field gradients, 2 runs (14 atoms): 13 s (320 k-points) and 21 s (648 k-points) on 16 vCPUs (AMD EPYC).", "r²SCAN single point (14 atoms, 320 k-points): 18 s on 16 vCPUs (AMD EPYC).", "Together these used 14 vCPU-minutes."]}}